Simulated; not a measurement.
{"formula": "Mg2AlSbO6", "space_group": "R3", "property": "Raman spectrum", "method": {"name": "harmonic modes at Γ, from force constants, Born charges and Raman tensors by perturbation theory in r²SCAN, with Placzek's formula for a powder's areas at 532 nm and 300 K, off resonance", "program": "The DFT code, with our own scripts for the modes, their symmetries and their areas", "known_error": "In our tests on 40 insulators, half of 110 measured Raman lines were met within 1.4%, and nine in ten within 7%; the line of largest area was the one that is measured strongest in 8 of 10 crystals (whose spectra we took from memory), and no efficiency was set against a measured one."}, "notes": ["Strongest means of largest area. Widths aren't calculated, and a narrow line may stand taller.", "Only a few kinds of bond are examined in naming a mode's motion, so it may also stretch others.", "Stability away from Γ wasn't calculated.", "The values leave out spin–orbit coupling.", "The remaining notes are on the crystal's structure and ground state.", "The gap in r²SCAN is typically 20 to 30% too narrow, by our tests."], "structure": {"cell": {"a": 5.072, "c": 13.479}, "sites": [["Mg", "3a", 0, 0, 0], ["Mg", "3a", 0, 0, 0.4996], ["Al", "3a", 0, 0, 0.2111], ["Sb", "3a", 0, 0, 0.7088], ["O", "9b", 0.0453, 0.6994, 0.2784], ["O", "9b", 0.0508, 0.3579, 0.7806]], "relaxed_in": "r²SCAN", "starting_structure": "a calculated one from the Alexandria database"}, "values": {"lines_allowed_by_symmetry": 18, "strongest_line_cm-1": 741, "strongest_line_percent_of_area": 66, "strongest_line_efficiency_1e-9_per_cm_per_sr": 170, "total_efficiency_1e-9_per_cm_per_sr": 260, "lines": [{"frequency_cm-1": 240, "symmetry": "A", "area_percent_of_strongest": 5, "kinetic_energy_and_motion": "Mg 61%, Sb 24%"}, {"frequency_cm-1": 292, "symmetry": "E", "area_percent_of_strongest": 1, "kinetic_energy_and_motion": "Mg 36%, O 36%, Sb 23%"}, {"frequency_cm-1": 305, "symmetry": "E", "area_percent_of_strongest": 2, "kinetic_energy_and_motion": "O 77%"}, {"frequency_cm-1": 310, "symmetry": "A", "area_percent_of_strongest": 3, "kinetic_energy_and_motion": "Mg 51%, O 49%"}, {"frequency_cm-1": 329, "symmetry": "E", "area_percent_of_strongest": 1, "kinetic_energy_and_motion": "O 71%"}, {"frequency_cm-1": 337, "symmetry": "A", "area_percent_of_strongest": 2, "kinetic_energy_and_motion": "Mg 30%, Al 29%, O 27%"}, {"frequency_cm-1": 364, "symmetry": "E", "area_percent_of_strongest": 2, "kinetic_energy_and_motion": "Mg 63%, Al 21%, O 15%"}, {"frequency_cm-1": 418, "symmetry": "E", "area_percent_of_strongest": 4, "kinetic_energy_and_motion": "Al 44%, O 34%, Mg 18%; stretches Al–O"}, {"frequency_cm-1": 446, "symmetry": "A", "area_percent_of_strongest": 3, "kinetic_energy_and_motion": "Al 46%, Mg 22%, O 20%; stretches Al–O"}, {"frequency_cm-1": 450, "symmetry": "A", "area_percent_of_strongest": 6, "kinetic_energy_and_motion": "O 82%"}, {"frequency_cm-1": 460, "symmetry": "E", "area_percent_of_strongest": 1, "kinetic_energy_and_motion": "O 62%, Mg 33%"}, {"frequency_cm-1": 466, "symmetry": "A", "area_percent_of_strongest": 5, "kinetic_energy_and_motion": "O 93%"}, {"frequency_cm-1": 527, "symmetry": "E", "area_percent_of_strongest": 3, "kinetic_energy_and_motion": "O 80%"}, {"frequency_cm-1": 550, "symmetry": "A", "area_percent_of_strongest": 7, "kinetic_energy_and_motion": "O 96%"}, {"frequency_cm-1": 573, "symmetry": "E", "area_percent_of_strongest": 3, "kinetic_energy_and_motion": "O 96%; stretches Sb–O and Al–O"}, {"frequency_cm-1": 633, "symmetry": "A", "area_percent_of_strongest": 1, "kinetic_energy_and_motion": "O 95%; stretches Sb–O"}, {"frequency_cm-1": 690, "symmetry": "E", "area_percent_of_strongest": 3, "kinetic_energy_and_motion": "O 96%; stretches Sb–O"}, {"frequency_cm-1": 741, "symmetry": "A", "area_percent_of_strongest": 100, "kinetic_energy_and_motion": "O 99%; stretches Sb–O and Al–O"}], "optical_modes_by_where_symmetry_allows_them": {"Raman and infrared": "9A + 9E"}, "mean_electronic_permittivity": 3.38}, "ground_state": {"method": "r²SCAN", "program": "dft", "energy_above_hull_meV_per_atom": 33, "magnetic_order": "none"}, "notes_on_the_results": {"notes": ["In the vibration at 741 cm⁻¹, with the largest move of an atom taken as 0.1 Å, the first-order changes of length include +0.08 to +0.09 Å for Al–O (1.88 to 1.99 Å long), −0.10 to −0.08 Å for Sb–O (1.96 to 2.03 Å long, and changing most at 1.96) and −0.02 to +0.04 Å for Mg–O (2.02 to 2.17 Å long, and changing most at 2.02).", "For the three strongest lines, the sites with at least 15% of the kinetic energy are: O2 (58%) and O1 (42%) in the A line at 741 cm⁻¹; O2 (53%) and O1 (43%) in the A line at 550 cm⁻¹; O1 (58%) and O2 (23%) in the A line at 450 cm⁻¹. An element's sites are numbered in the structure's order.", "Polar modes are given at their transverse frequencies, with only the Raman area that is scattered within about 15 cm⁻¹ of those. Their longitudinal and oblique waves scatter at other frequencies, up to 793 cm⁻¹, and are left out of the lines, the total and the shares."]}, "run_times": {"this_property": ["r²SCAN DFPT Γ-point phonons, permittivity and Born charges with their ground state (10 atoms, 98 k-points, further k-points of its own for the field's response): 21 s on 16 vCPUs (AMD EPYC).", "r²SCAN DFPT Raman tensors and χ⁽²⁾ with their ground state (10 atoms, 3×3×3 k-mesh, 5×5×5 k-mesh for the density and further k-points of its own for the field's response): 25 s on 16 vCPUs (AMD EPYC).", "Together these used 12 vCPU-minutes."]}}